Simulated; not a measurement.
{"formula": "KVO2(SO4)·H2O", "space_group": "P2_12_12_1", "property": "relaxed structure and formation energy", "method": {"name": "r²SCAN", "program": "dft", "known_error": "On oxides and halides in our tests, it missed measured formation enthalpies by 0.07 eV per atom and volumes by 1% on average. Its competing phases and elements may have used any of our builds. Put on one zero, their energies agreed within 0.13 meV per atom in nine of ten, but about one magnetic run in fifty ended in another state."}, "notes": ["The hull is built from a list of measured and predicted phases of these elements, in the same method. Most of those were relaxed by a learned potential and then loosely by DFT, which in a few left the potential's cell as it was.", "In our tests the cohesive energies of 22 transition metals missed by 0.4 eV per atom on average, and a compound carries its elements' errors in proportion.", "A label such as H1 counts that element's sites, in the structure's order.", "Our list of phases has no other structure of this formula, so none was compared.", "The gap in r²SCAN is typically 20 to 30% too narrow, by our tests."], "structure": {"cell": {"a": 4.628, "b": 10.798, "c": 11.481}, "sites": [["K", "4a", 0.2057, 0.0932, 0.0904], ["V", "4a", 0.1695, 0.298, 0.403], ["H", "4a", 0.1397, 0.054, 0.3455], ["H", "4a", 0.1939, 0.5741, 0.1543], ["S", "4a", 0.1401, 0.1656, 0.7996], ["O", "4a", 0.0115, 0.6145, 0.1712], ["O", "4a", 0.0366, 0.0466, 0.8454], ["O", "4a", 0.104, 0.7363, 0.7569], ["O", "4a", 0.1191, 0.801, 0.9859], ["O", "4a", 0.1393, 0.8638, 0.2086], ["O", "4a", 0.1937, 0.5686, 0.9242], ["O", "4a", 0.2559, 0.2442, 0.8912]], "relaxed_in": "r²SCAN", "before_relaxation": {"source": "a calculated one from the Materials Project", "space_group": "P2_12_12_1", "cell": {"a": 4.722, "b": 10.869, "c": 11.667}, "sites": [["K", "4a", 0.2061, 0.0901, 0.088], ["V", "4a", 0.1662, 0.2931, 0.4], ["H", "4a", 0.096, 0.0418, 0.3488], ["H", "4a", 0.2225, 0.5828, 0.1653], ["S", "4a", 0.1352, 0.1698, 0.8006], ["O", "4a", 0.0263, 0.6118, 0.1704], ["O", "4a", 0.0361, 0.0508, 0.8464], ["O", "4a", 0.1082, 0.7411, 0.7548], ["O", "4a", 0.1263, 0.8025, 0.9874], ["O", "4a", 0.1492, 0.8588, 0.2094], ["O", "4a", 0.2007, 0.5704, 0.9201], ["O", "4a", 0.2493, 0.2492, 0.8907]]}}, "values": {"formation_energy_eV_per_atom": -1.824, "energy_above_hull_meV_per_atom": 1, "cohesive_energy_eV_per_atom": 4.58, "band_gap_eV": 1.94, "gap_is_direct": true, "least_direct_gap_eV": 1.94, "density_g_per_cm3": 2.73, "volume_Å3_per_atom": 11.95, "magnetic_order": "none", "dimensions_of_bonding": 3, "is_polar": false, "nearest_neighbours_Å": {"H–O": 0.97, "S–O": 1.45, "V–O": 1.59, "K–O": 2.73}, "neighbours": {"K": "9 O at 2.73 to 3.10 Å [1 more O at 3.40 Å]", "V": "6 O (5 at 1.59 to 2.05 and 1 at 2.31 Å) [VO₆ octahedron, uneven bonds, angles 74 to 104°]", "H1": "1 O at 0.98 Å, facing 1 O at 1.85 Å (O–H···O 167°)", "H2": "1 O at 0.97 Å, facing 1 O at 2.05 Å (O–H···O 163°)", "S": "4 O at 1.45 to 1.51 Å", "O1": "2 H at 0.97 and 0.98 Å (106° apart), 1 V at 2.31 Å and 1 K at 2.92 Å", "O2": "1 S at 1.47 Å and 1 K at 2.96 Å", "O3 and O5": "1 S at 1.49 to 1.51 Å, 1 V at 2.01 to 2.05 Å (S–O–V 131 to 147°) and 1 K at 2.80 to 2.84 Å", "O4": "2 V at 1.73 and 1.85 Å (141° apart)", "O6": "1 V at 1.59 Å and 2 K at 2.86 and 2.95 Å", "O7": "1 S at 1.45 Å and 3 K (1 at 2.73, 1 at 2.82 and 1 at 3.10 Å)"}, "shortest_distances_of_other_pairs_Å": {"V–V": 3.37, "K–S": 3.44, "K–V": 3.63}, "lowest_mixture_of_other_formulas": [{"formula": "KHSO4", "space_group": "Pbca", "share_of_atoms": 0.583, "formation_energy_eV_per_atom": -1.667, "structure_is_from": "the Materials Project"}, {"formula": "V2O5", "space_group": "P4/n", "share_of_atoms": 0.292, "formation_energy_eV_per_atom": -2.478, "structure_is_from": "our own calculations"}, {"formula": "H2O", "space_group": "Cmc2_1", "share_of_atoms": 0.125, "formation_energy_eV_per_atom": -1.045, "structure_is_from": "the Materials Project"}], "energy_above_that_mixture_meV_per_atom": 1}, "notes_on_the_results": {"notes": ["DFT reaches this structure both by itself and after a learned potential has taken the relaxation's first steps. No distortion of lower symmetry was looked for, except any that an order of spins or orbitals brings, so the crystal may be unstable against one.", "Through its 6 O, V shares corners with 2 V (V–O–V 141°) and 2 S. Through its 4 O, S shares corners with 2 V. That count leaves out K.", "The formation energy is relative to bcc K, bcc V, H₂ molecules, orthorhombic S₈ and O₂ molecules.", "The V₂O₅ in the mixture lies 12 meV per atom below a measured form, which is in space group Pmmn (COD 2020756).", "The relaxed crystal is itself among the listed phases, one from the Materials Project, and the Materials Project or the COD lists a sample in its space group.", "No moments survive from a start with parallel spins.", "The band gap is direct, at Γ."]}, "run_times": {"relaxation_and_ground_state": ["The learned potential PET-OMat, first guess at the structure, which DFT may not use (48 atoms): 21 s on 4 vCPUs (Intel Xeon).", "r²SCAN single point, 3 runs (48 atoms): from 18 s (16 k-points, spin-polarised) to 22 s (72 k-points) on 16 vCPUs (AMD EPYC), summing to 60 s.", "r²SCAN relaxation, 2 runs (48 atoms): 21 s (12 k-points, 7 steps) and 29 s (16 k-points, 10 steps) on 16 vCPUs (AMD EPYC).", "r²SCAN single point with band energies, 2 runs (48 atoms, 20 k-points): 25 s (bands at 19 k-points) and 32 s (bands at 46 k-points) on 16 vCPUs (AMD EPYC).", "Together these used 46 vCPU-minutes."]}}